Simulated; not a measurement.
{"material": "amorphous SiO₂/largely crystalline HfO₂ with an oxide layer of 50% P and 50% V, at 10.9×10¹⁴ cations/cm²", "family": "thinner and thicker dipole layers between amorphous silica and largely crystalline hafnia", "design": {"dopant": "P", "codopant": "V", "share": 50, "cations": 12}, "added_cations_1e14_per_cm2": {"P": 5.44, "V": 5.44}, "method": "Learned potentials made this structure. NEP89 quenched the two films, and PET-MAD relaxed them, and then, with every mass set to 25 u, melted the middle of the stack at 5000 K, held it at 3200 K for 4.5 ps, cooled it to 1400 K in 9 ps and then to 100 K, and relaxed it. r²SCAN at 500 eV (PAW, Γ point, dipole correction) then relaxed it for up to 12 steps, towards 0.12 eV/Å. Atoms tagged 0 stayed where the potentials put them, and those tagged 2 moved as one body. The undoped stacks' and crystalline oxides' values were calculated beforehand in the DFT code, with the same PAW files. A threshold shift is the vacuum step of a blank, which is the same stack with a layer of HfO₂, less this stack's. In trials with P alone, at eight cations a cell, no chain of bonds joined the silica to the hafnia in 3 of 16 cells. The shift of such a cell is that of two separate faces with the oxide between them, and not of a bonded gate stack. The blank's layer has as many cations as this one. What HSE06 adds to the blank is taken from a blank with eight. No cell was tested for whether bonds still join the silica to the hafnia.", "check_against_measurements": "At this dose the method failed its check. With La, Al and Y, mean shifts from the blank were 0.37 V off, where predicting no shift gives 0.29, though the three came out in the measured order. From the stack with no layer, which wasn't the check's zero, they were 0.20 V off. The measured values were interpolated or scaled from other doses, and the other elements and quantities are unchecked at this one. No measured shift was compared for P. No measured shift was compared for V.", "limits": "There is no silicon channel, gate metal or fixed charge, and the layer was put at the interface by hand. The potentials have no explicit long-range electrostatics. PET-MAD's energies favour large dipoles more than r²SCAN's do, so it probably exaggerates differences between layers. The slab's free faces can set its gap. The melt's height is fixed by an assumed volume for each oxide, which the added thickness mostly repeats.", "note": "This is one small glass. Its step scatters from glass to glass by 0.6 to 1.2 V, depending on the layer, so only the mean of many is a prediction. A state's shares are as the DFT code divides it among the atoms, and another division would give other shares.", "zero_of_the_shifts": "The blank only adds HfO₂ to HfO₂, which should shift nothing, yet its vacuum step lies 0.41 ± 0.05 V from that of the stack with no layer, for an unknown cause. So the zero of these shifts is unsure by about that much, and those from the blank were mostly more negative than the measured ones.", "r2SCAN": {"vacuum_step_hafnia_less_silica_eV": -1.028, "slab_gap_eV": 0.904, "highest_filled_state_shares": {"O": 0.95, "Si": 0.0, "Hf": 0.04, "V": 0.0, "P": 0.0}, "lowest_empty_state_shares": {"O": 0.23, "Si": 0.01, "Hf": 0.0, "V": 0.75, "P": 0.0}, "threshold_shift_V": -0.765, "largest_force_left_eV_per_angstrom": 0.113, "dopants": {"P": {"effective_coordination_number": 3.92, "oxygen_bond_angstrom": 1.538, "share_of_its_oxygens_on_Si": 0.09, "share_of_its_oxygens_on_Hf": 0.45}, "V": {"effective_coordination_number": 3.24, "oxygen_bond_angstrom": 1.701, "share_of_its_oxygens_on_Si": 0.1, "share_of_its_oxygens_on_Hf": 0.38}}, "Si_O_Si_bridges": 46, "oxygens_on_one_Si": 4, "O_O_bonds": 0}, "structure_from_the_learned_potentials": {"cell_angstrom": [10.5, 10.5, 32.0], "elements": "O O O O O O Si Si Si O O O Si O Si Si Si Si O O O O O Si O O O Si O O Si O O O Si O O O Si O O Si O O O O O Si Si O Si O O O O O Si O O Si O Si O Si Si Si O O Si O O O O Hf Hf O Hf Hf O O Hf O O O Hf O O O O O O O Hf O Hf O O O O O Hf Hf O O O Hf Hf Hf O Hf O Hf O O O Hf O Hf O O O O O Hf O O O O O Hf O O Hf O Hf O O O Hf O O Hf Hf O O O O O V O O O O P V O P V O O O V V O P P O O P O O O O O O O V O O O O P O O O O", "tags": "110011000000110100011000011101011011011011000001000010111000010101010111122221121222212121222121212221222112111121121212212111122212111111112212111111111111111111111111111111111111111111", "positions_angstrom": [[0.6, 5.836, 12.087], [3.569, 7.948, 10.452], [2.245, 6.961, 6.002], [9.739, 0.756, 5.215], [0.79, 1.277, 11.129], [7.446, 10.012, 9.852], [4.377, 3.445, 6.783], [8.325, 4.834, 6.564], [2.793, 5.748, 6.93], [3.972, 4.904, 6.151], [1.731, 2.239, 8.853], [9.006, 8.667, 5.543], [5.246, 10.468, 12.108], [4.442, 9.149, 12.587], [6.05, 4.673, 8.791], [8.058, 0.168, 11.228], [5.438, 9.182, 6.619], [8.047, 7.608, 6.34], [8.058, 1.578, 6.986], [2.854, 2.707, 11.51], [3.02, 5.504, 10.85], [2.16, 9.079, 7.752], [0.265, 2.458, 6.792], [9.608, 6.411, 8.574], [4.755, 3.789, 8.343], [7.016, 3.896, 9.859], [2.713, 7.199, 12.833], [0.534, 10.196, 11.254], [3.973, 8.956, 5.944], [8.93, 4.145, 11.736], [6.451, 1.424, 6.864], [8.291, 1.733, 10.833], [2.422, 4.672, 13.447], [10.213, 9.863, 7.422], [10.169, 4.947, 11.117], [0.658, 3.854, 10.456], [1.187, 9.284, 5.345], [5.405, 5.959, 9.595], [3.625, 2.493, 12.948], [9.506, 5.06, 7.676], [9.487, 6.008, 10.104], [2.215, 5.777, 12.265], [5.422, 9.258, 8.262], [1.712, 4.614, 7.402], [3.032, 2.526, 6.669], [6.487, 8.022, 6.213], [5.645, 2.652, 6.152], [3.848, 6.476, 9.787], [9.346, 2.083, 6.126], [3.34, 6.514, 8.243], [2.411, 8.58, 6.216], [6.914, 4.845, 7.41], [6.862, 10.447, 12.329], [8.411, 7.38, 7.949], [0.535, 9.491, 9.832], [9.476, 10.049, 11.766], [1.572, 2.521, 10.471], [0.404, 7.352, 8.346], [8.251, 6.157, 5.626], [1.647, 2.975, 7.424], [6.047, 0.08, 6.06], [3.114, 8.492, 11.943], [5.942, 1.275, 8.396], [7.75, 3.224, 11.138], [10.173, 9.781, 5.801], [5.964, 10.399, 9.262], [8.738, 3.546, 5.642], [4.976, 0.139, 10.513], [0.667, 8.96, 8.366], [2.658, 2.278, 14.298], [1.808, 9.497, 12.009], [4.513, 1.163, 12.869], [1.911, 6.779, 18.225], [2.037, 4.502, 25.252], [9.034, 4.496, 25.259], [0.285, 0.361, 24.961], [0.29, 7.086, 26.354], [5.611, 0.148, 21.237], [5.636, 9.516, 23.041], [7.288, 5.611, 24.974], [7.218, 2.521, 19.125], [7.288, 0.362, 24.968], [5.54, 5.942, 26.785], [0.27, 3.082, 24.77], [3.786, 1.833, 26.354], [9.386, 7.457, 22.369], [2.035, 0.693, 26.771], [2.143, 3.783, 22.753], [5.534, 3.13, 26.738], [1.72, 1.197, 19.781], [2.045, 8.386, 26.717], [3.804, 8.335, 24.765], [0.282, 1.834, 26.353], [8.399, 4.167, 18.207], [3.795, 7.088, 26.353], [8.208, 1.745, 20.854], [9.041, 8.383, 26.731], [4.529, 6.812, 22.452], [2.041, 5.946, 26.777], [2.029, 3.132, 26.72], [5.541, 9.747, 25.249], [0.114, 9.038, 22.57], [9.037, 0.688, 26.778], [3.79, 0.362, 24.959], [5.545, 8.384, 26.728], [7.408, 2.999, 22.529], [4.128, 2.86, 22.729], [5.54, 4.497, 25.261], [2.189, 9.41, 23.122], [3.387, 2.464, 19.635], [0.182, 9.577, 20.588], [7.366, 8.473, 22.577], [5.532, 0.687, 26.776], [7.103, 6.612, 21.821], [7.138, 9.497, 20.914], [7.284, 1.834, 26.361], [5.686, 4.258, 23.075], [9.036, 9.747, 25.252], [4.025, 3.505, 16.047], [9.043, 5.94, 26.782], [3.794, 3.083, 24.772], [4.715, 3.626, 13.42], [3.792, 5.61, 24.969], [10.242, 1.172, 20.568], [5.863, 1.694, 22.648], [2.425, 8.1, 21.13], [7.25, 4.144, 20.848], [9.028, 3.131, 26.736], [7.282, 3.08, 24.776], [2.039, 9.752, 25.245], [8.9, 9.814, 23.147], [0.287, 5.608, 24.968], [2.275, 10.26, 21.115], [10.483, 3.028, 21.441], [5.516, 5.492, 21.141], [8.772, 4.395, 23.108], [9.328, 1.877, 16.018], [4.212, 6.334, 19.951], [8.99, 5.698, 21.608], [4.415, 3.749, 20.975], [0.284, 8.333, 24.768], [7.293, 7.088, 26.36], [3.417, 7.934, 19.314], [7.294, 8.332, 24.77], [7.253, 6.782, 16.996], [1.164, 8.385, 16.173], [2.32, 9.402, 18.128], [6.511, 5.966, 19.045], [7.498, 1.459, 15.863], [3.578, 1.534, 17.756], [5.934, 3.517, 17.769], [1.965, 3.81, 20.251], [7.566, 0.062, 15.167], [4.635, 4.129, 17.308], [3.152, 7.684, 22.898], [9.923, 1.852, 18.473], [1.674, 9.725, 16.805], [8.457, 5.804, 18.148], [4.149, 9.66, 20.228], [5.544, 1.687, 19.793], [3.592, 4.102, 18.394], [1.64, 3.849, 14.841], [3.623, 1.545, 16.09], [3.553, 1.301, 21.588], [5.93, 6.652, 17.778], [1.174, 4.006, 21.531], [5.114, 7.903, 17.971], [4.957, 5.66, 16.972], [6.271, 3.742, 13.671], [6.761, 2.798, 14.833], [7.33, 1.257, 17.584], [1.675, 5.369, 15.916], [0.375, 0.118, 16.994], [5.085, 1.042, 15.744], [6.737, 2.987, 12.368], [9.054, 6.288, 19.613], [1.046, 6.665, 16.837], [2.574, 10.449, 15.82], [0.736, 0.663, 22.232], [0.538, 5.394, 21.583], [0.179, 3.728, 14.326], [10.457, 1.7, 17.042], [2.044, 6.663, 23.372], [9.904, 6.258, 17.121], [1.152, 2.538, 16.604], [6.711, 5.118, 13.856]]}, "structure_after_r2SCAN": {"cell_angstrom": [10.5, 10.5, 32.0], "elements": "O O O O O O Si Si Si O O O Si O Si Si Si Si O O O O O Si O O O Si O O Si O O O Si O O O Si O O Si O O O O O Si Si O Si O O O O O Si O O Si O Si O Si Si Si O O Si O O O O Hf Hf O Hf Hf O O Hf O O O Hf O O O O O O O Hf O Hf O O O O O Hf Hf O O O Hf Hf Hf O Hf O Hf O O O Hf O Hf O O O O O Hf O O O O O Hf O O Hf O Hf O O O Hf O O Hf Hf O O O O O V O O O O P V O P V O O O V V O P P O O P O O O O O O O V O O O O P O O O O", "tags": "110011000000110100011000011101011011011011000001000010111000010101010111122221121222212121222121212221222112111121121212212111122212111111112212111111111111111111111111111111111111111111", "positions_angstrom": [[0.558, 5.906, 11.987], [3.584, 7.983, 10.439], [2.245, 6.961, 6.002], [9.739, 0.756, 5.215], [0.703, 1.308, 11.091], [7.422, 10.029, 9.878], [4.377, 3.445, 6.783], [8.325, 4.834, 6.564], [2.793, 5.748, 6.93], [3.972, 4.904, 6.151], [1.731, 2.239, 8.853], [9.006, 8.667, 5.543], [5.199, 10.531, 12.102], [4.405, 9.211, 12.594], [6.05, 4.673, 8.791], [8.02, 0.199, 11.251], [5.438, 9.182, 6.619], [8.047, 7.608, 6.34], [8.058, 1.578, 6.986], [2.758, 2.779, 11.419], [3.002, 5.552, 10.841], [2.16, 9.079, 7.752], [0.265, 2.458, 6.792], [9.608, 6.411, 8.574], [4.755, 3.789, 8.343], [7.03, 3.901, 9.832], [2.643, 7.29, 12.796], [0.487, 10.226, 11.235], [3.973, 8.956, 5.944], [8.868, 4.184, 11.762], [6.451, 1.424, 6.864], [8.258, 1.763, 10.866], [2.316, 4.831, 13.453], [10.213, 9.863, 7.422], [10.091, 4.976, 11.099], [0.547, 3.875, 10.398], [1.187, 9.284, 5.345], [5.404, 5.962, 9.596], [3.49, 2.539, 12.848], [9.506, 5.06, 7.676], [9.395, 6.026, 10.092], [2.162, 5.873, 12.216], [5.422, 9.258, 8.262], [1.712, 4.614, 7.402], [3.032, 2.526, 6.669], [6.487, 8.022, 6.213], [5.645, 2.652, 6.152], [3.854, 6.502, 9.782], [9.346, 2.083, 6.126], [3.34, 6.514, 8.243], [2.411, 8.58, 6.216], [6.914, 4.845, 7.41], [6.811, 10.52, 12.345], [8.411, 7.38, 7.949], [0.484, 9.486, 9.829], [9.439, 10.074, 11.776], [1.474, 2.552, 10.43], [0.404, 7.352, 8.346], [8.251, 6.157, 5.626], [1.647, 2.975, 7.424], [6.047, 0.08, 6.06], [3.097, 8.56, 11.908], [5.942, 1.275, 8.396], [7.708, 3.253, 11.143], [10.173, 9.781, 5.801], [5.95, 10.404, 9.265], [8.738, 3.546, 5.642], [4.948, 0.157, 10.5], [0.667, 8.96, 8.366], [2.428, 2.372, 14.115], [1.803, 9.578, 11.959], [4.42, 1.237, 12.811], [1.357, 7.094, 17.974], [1.429, 4.981, 24.976], [8.426, 4.975, 24.982], [-0.323, 0.84, 24.684], [-0.318, 7.565, 26.077], [5.011, 0.572, 20.981], [5.022, 9.956, 22.762], [6.68, 6.09, 24.697], [6.634, 2.98, 18.967], [6.68, 0.841, 24.691], [4.932, 6.421, 26.508], [-0.338, 3.561, 24.493], [3.178, 2.312, 26.077], [8.783, 7.927, 22.078], [1.427, 1.172, 26.494], [1.549, 4.234, 22.446], [4.926, 3.609, 26.461], [1.186, 1.616, 19.54], [1.437, 8.865, 26.44], [3.196, 8.814, 24.488], [-0.326, 2.313, 26.076], [7.877, 4.567, 17.985], [3.187, 7.567, 26.076], [7.651, 2.175, 20.615], [8.433, 8.862, 26.454], [3.939, 7.232, 22.197], [1.433, 6.425, 26.5], [1.421, 3.611, 26.443], [4.933, 10.226, 24.972], [-0.495, 9.514, 22.331], [8.429, 1.167, 26.502], [3.182, 0.841, 24.682], [4.937, 8.863, 26.452], [6.823, 3.442, 22.303], [3.534, 3.282, 22.47], [4.932, 4.976, 24.985], [1.6, 9.845, 22.835], [2.812, 2.885, 19.393], [-0.35, 9.992, 20.327], [6.769, 8.914, 22.306], [4.924, 1.166, 26.5], [6.513, 7.055, 21.533], [6.539, 9.923, 20.645], [6.676, 2.313, 26.084], [5.091, 4.701, 22.811], [8.428, 10.226, 24.975], [3.525, 3.754, 15.8], [8.435, 6.419, 26.506], [3.186, 3.562, 24.496], [4.522, 3.748, 13.216], [3.184, 6.089, 24.692], [9.687, 1.596, 20.285], [5.28, 2.143, 22.381], [1.9, 8.487, 20.862], [6.651, 4.559, 20.591], [8.42, 3.61, 26.46], [6.674, 3.56, 24.499], [1.431, 10.23, 24.968], [8.278, 10.276, 22.873], [-0.321, 6.087, 24.691], [1.705, 10.651, 20.837], [9.923, 3.455, 21.125], [4.932, 5.906, 20.9], [8.181, 4.863, 22.826], [8.878, 2.178, 15.754], [3.646, 6.704, 19.684], [8.401, 6.166, 21.329], [3.818, 4.166, 20.728], [-0.324, 8.812, 24.491], [6.685, 7.566, 26.083], [2.874, 8.304, 19.056], [6.686, 8.811, 24.494], [6.692, 7.157, 16.683], [0.713, 8.64, 15.893], [1.716, 9.715, 17.926], [5.936, 6.318, 18.724], [7.057, 1.67, 15.8], [3.073, 1.854, 17.566], [5.418, 3.862, 17.49], [1.39, 4.267, 19.94], [7.147, 0.214, 15.229], [4.118, 4.462, 17.027], [2.567, 8.127, 22.641], [9.559, 2.177, 18.162], [1.188, 9.98, 16.542], [7.894, 6.203, 17.873], [3.587, 10.064, 19.944], [4.963, 2.13, 19.557], [3.073, 4.478, 18.107], [1.377, 4.001, 14.7], [3.231, 1.75, 15.913], [2.974, 1.703, 21.347], [5.367, 6.998, 17.45], [0.595, 4.455, 21.218], [4.514, 8.224, 17.645], [4.433, 5.974, 16.626], [6.058, 3.897, 13.505], [6.42, 3.038, 14.752], [6.957, 1.611, 17.518], [1.167, 5.589, 15.709], [-0.101, 0.392, 16.62], [4.735, 1.291, 15.673], [6.617, 3.041, 12.308], [8.442, 6.763, 19.329], [0.531, 6.924, 16.572], [2.197, 10.656, 15.628], [0.126, 1.093, 21.974], [-0.063, 5.832, 21.264], [-0.001, 3.84, 13.991], [10.031, 1.975, 16.736], [1.439, 7.117, 23.103], [9.372, 6.616, 16.849], [0.764, 2.766, 16.289], [6.481, 5.288, 13.577]]}, "run_times": ["melt and quench of 2 cells with the learned potential PET-MAD, 64 runs (186 atoms): 2,482 to 6,458 s each on 4 vCPUs (AMD EPYC, Intel Xeon).", "r²SCAN relaxation, 127 runs (186 atoms): 178 to 1,046 s each on 16 vCPUs (AMD EPYC, Intel Xeon).", "HSE06 single point, 4 runs (186 atoms): 775 to 1,343 s each on 16 vCPUs (AMD EPYC, Intel Xeon)."]}